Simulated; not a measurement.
{"formula": "SrMg3TiN4", "space_group": "I4_1/a", "property": "point defect", "of": {"defect": "Sr on Mg's site", "site": ["Mg", "16f", 0.0237, 0.4078, 0.0626]}, "method": {"name": "r²SCAN supercell at one k-point, searched from several starting structures in PBEsol, relaxed in VASP, given its energies by single points in our DFT code, corrected for its size, and set against HSE06's band edges", "program": "VASP 6.6.1 for the supercells' structures, with our DFT code for their energies, our DFT code for the band edges and the permittivity, and pydefect 0.10.1 for the correction", "known_error": "This sort of defect wasn't checked systematically, but donors' levels deeper than 0.1 eV were 0.4 eV from measured ones on average, and anion vacancies' 0.6 eV, and localised holes were up to 0.8 eV too deep; formation energies were 0.5 eV off for Schottky and Frenkel pairs, nearly all in halides, and a like calculation of neutral oxygen vacancies was 0.8 eV off. All those tests but the oxygen vacancies' had VASP's energies for the supercells, and not our DFT code's. The cells weren't relaxed again in our DFT code, which would usually change the energies only slightly."}, "notes": ["An electron that might trap itself beside it wasn't sought. Only the nearest neighbours are listed, so longer bonds may be left out. HSE06 often makes so wide a gap too narrow, by a few tenths of an eV or, in the widest, by over 2 eV, so levels may lie further from one edge or both than is given, and one just inside the true gap may be missed. The edges' error also passes into the formation energies of charged states, and of those with a shallow or localised carrier.", "The remaining notes are on the crystal's structure and ground state.", "The gap in r²SCAN is typically 20 to 30% too narrow, by our tests."], "caution": "Some of these results are doubtful; see the notes after them.", "structure": {"origin_choice": 2, "cell": {"a": 11.845, "c": 13.731}, "sites": [["Sr", "16f", 0.2446, 0.0042, 0.3155], ["Mg", "16f", 0.0158, 0.4021, 0.8177], ["Mg", "16f", 0.023, 0.4083, 0.5596], ["Mg", "16f", 0.0237, 0.4078, 0.0626], ["Ti", "16f", 0.0273, 0.4205, 0.31], ["N", "16f", 0.0631, 0.0862, 0.4276], ["N", "16f", 0.0657, 0.0787, 0.1943], ["N", "16f", 0.0758, 0.0759, 0.6864], ["N", "16f", 0.0848, 0.0837, 0.9422]], "relaxed_in": "r²SCAN", "starting_structure": "a guess, made by putting other elements into another crystal's structure, and relaxing or resizing it with learned potentials"}, "values": {"host_band_gap_eV": 3.59, "stable_charges": [1, 0, -1], "transition_levels": [{"charges": "+1/0", "above_valence_band_eV": 0.4, "below_conduction_band_eV": 3.19, "kind": "hole localised at the defect"}, {"charges": "0/-1", "above_valence_band_eV": 3.41, "below_conduction_band_eV": 0.18}], "formation_energy_with_fermi_level_at_valence_band_top_eV": {"+1": 0.77, "0": 1.17, "-1": 4.58, "-2": 8.2}, "formation_energy_with_fermi_level_in_mid_gap_eV": 1.17, "growth_for_these_energies": {"favours_the_defect": "most", "chemical_potentials_from_elements_at_0_K_eV": {"Sr": -0.6, "Mg": -0.97}, "in_equilibrium_with": ["solid Sr₄TiN₄ from the Materials Project"]}, "opposite_growth": {"chemical_potentials_from_elements_at_0_K_eV": {"Sr": -0.53, "Mg": 0.0}, "in_equilibrium_with": ["solid Mg₃N₂ from the Materials Project", "solid MgTiN₂ from the Materials Project"], "adds_to_formation_energy_eV": 0.89}, "unpaired_electrons": {"+1": 1, "0": 0, "-1": 1}}, "ground_state": {"method": "r²SCAN", "program": "our DFT code", "energy_above_hull_meV_per_atom": 0, "magnetic_order": "none"}, "notes_on_the_results": {"notes": ["Charges from +2 to −2 were calculated, in a supercell of 72 atoms whose images lie 10.8 Å apart. There, at one mean-value k-point, away from Γ, VASP relaxed 18 defect structures with PBEsol, and then, with r²SCAN, the best at each charge that the defect held. A relaxation stops, often at its first step in the second functional, once it is predicted to gain under 4 meV more in the first or 8 meV in the second, and that gain is counted. One that runs out of steps may have up to 50 meV left. The size correction (after Kumagai and Oba) uses a static permittivity of 15 to 22 by axis. Of three sites it is on the one that is lowest at a charge of 0, by 0.05 and 0.19 eV in PBEsol. Its other charges were started only there, and on another site its levels may differ.", "Aligned by the mean electrostatic potential, HSE06's valence-band top lies 0.51 eV below r²SCAN's, and its conduction-band bottom 0.03 eV above r²SCAN's, whose gap is 3.06 eV with the supercell's settings. Unless it is said below, a deep level stays put while those edges move, so its depth changes by that edge's shift.", "The formation energies and levels are from single points in our DFT code with r²SCAN, at the same k-point, on the structures that VASP relaxed: the perfect cell's and the defect's at charges of +2, +1, 0, −1 and −2, and also as the trapped hole distorts it. The elements' energies are our DFT code's too, as the chemical potentials are. The structures, the spins, the orbitals that decide which states count and the relaxation that follows a capture are VASP's. So are r²SCAN's own gap and band edges above.", "At the level (+1/0) the hole is localised on and around one N (one with 2 Mg, 3 Sr and 1 Ti neighbours). Its energy is taken from the orbital that it empties, in the distorted cell with that orbital filled, since r²SCAN would spread it out, and moves with the valence-band top from r²SCAN to HSE06. In our tests holes that spread this far over their neighbours came out 0.2 to 0.3 eV too deep in a cell of the usual size.", "At a charge of 0, it has 4 N at 2.34 to 2.57 Å, where Mg had 4 N at 2.06 to 2.21 Å, and lies 0.3 Å off the site. At a charge of −1, with one unpaired electron and 64% of the atoms' spin on four Ti and four N, it has 4 N at 2.34 to 2.56 Å, where Mg had 4 N at 2.06 to 2.21 Å, and lies 0.4 Å off the site. At a charge of +1 the defect has the localised hole. 40% of its orbital is on one N, with 19% on another N and 7% on one Sr nearby. The first N's bond to Ti, of 1.90 Å, lengthens by 0.05 Å, its 2 bonds to Mg, of 2.05 to 2.09 Å, lengthen by 0.04 Å, and its 3 bonds to Sr, of 2.34 to 2.97 Å, change by between −0.03 and +0.09 Å.", "The following capture's numbers are only for information, and aren't settled, since the carrier is loosely trapped, and in GaN such a one's emission came out 0.8 eV too low. At a charge of +1 the defect can capture an electron from the conduction-band bottom, which frees 3.19 eV. The atoms then move, by 1.6 amu^½ Å in mass-weighted distance, and give 0.50 eV to phonons, so the emission peaks at 2.70 eV. Of that relaxation, 0.25 eV is the correction for the cell's size, mostly for the ions' polarisation beyond it. The motion and its forces are only those within the cell. By the forces that set off that motion, the phonons' mean energy is 65 meV, and so the Huang–Rhys factor is 7.7. That makes the band 0.42 eV wide at half its height in the cold, and 0.46 eV at 300 K. The two states' parabolas cross 3.7 eV up, which is the classical barrier to capture without light. Any error in HSE06's gap passes into these energies.", "N₂ is taken as no richer than at 1000 K and 1 bar, and all else is at 0 K. The supercell's shape and volume were held, and the strain around this Sr reaches its images, so the formation energies may be too high or too low."]}, "run_times": {"this_property": ["Our DFT code, r²SCAN single point (72 atoms, 16 k-points): 14 s on 16 vCPUs (Intel Xeon).", "Our DFT code, HSE06 single point with band energies (72 atoms, 2×2×2 k-mesh, bands at 2 k-points): 4.5 min on 32 vCPUs (Intel Xeon).", "Our DFT code, r²SCAN single point with band energies (72 atoms, 3×3×3 k-mesh, bands at 4 k-points): 13 s on 16 vCPUs (AMD EPYC).", "Our DFT code, r²SCAN DFPT Γ-point phonons, permittivity and Born charges with their ground state (72 atoms, 16 k-points, further k-points of its own for the field's response): 10 min on 16 vCPUs (Intel Xeon).", "pydefect, finite-size charge corrections, 22 runs: 2 to 4 s each on 4 vCPUs (Intel Xeon), summing to 48 s.", "Our DFT code, r²SCAN single point, 7 runs (72 atoms, 1 k-point): from 17 s to 2.3 min (spin-polarised, charged cell) on 4 vCPUs (Intel Xeon), summing to 7.2 min.", "Our DFT code, r²SCAN single point with band energies (72 atoms, 3×3×3 k-mesh, bands at 11 k-points): 2.3 min on 4 vCPUs (Intel Xeon).", "Its runs, timed or not, include those on the perfect crystal, and any on an element, but not those behind its hull of competing phases."]}}